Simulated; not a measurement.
{"formula": "Nb2MnSi3", "space_group": "P6_3/mmc", "property": "magnetocrystalline anisotropy and orbital moments", "method": {"name": "r²SCAN with spin–orbit coupling, in the projected form, by second variation, summed by tetrahedra", "program": "dft", "known_error": "On 20 ferromagnetic metals in our tests, given their measured structures and orders, it had the measured easy direction for 16 and the anisotropy constant within a factor of two for 10, but another order can reverse its sign. r²SCAN has no unique form for spins that can tilt. On 60 random magnets with small cells, in the DFT code but with smearing, older PAW data and coarser k-meshes, the spin–orbit part in its multicollinear form, which we trust less, differed from the projected form's by a median of 21%, and had the other sign for 6. In the projected form, second variation came within 10% of self-consistent runs for 56 of the 58 of those that had both."}, "notes": ["The anisotropy is for 0 K, and includes the dipolar energy. We haven't tested the orbital moments against measurements.", "The remaining notes are on the crystal's structure and ground state.", "r²SCAN can give a metal moments that are too large, or that the real one lacks, and can choose the wrong order."], "caution": "Some of these results are doubtful; see the notes after them.", "structure": {"cell": {"a": 4.943, "c": 7.592}, "sites": [["Nb", "4f", "1/3", "2/3", 0.0686], ["Mn", "2a", 0, 0, 0], ["Si", "6h", 0.8322, 0.6644, 0.25]], "relaxed_in": "r²SCAN", "starting_structure": "a calculated one from the Open Quantum Materials Database"}, "values": {"anisotropy_constant_MJ_per_m3": -0.02, "anisotropy_energy_meV_per_magnetic_atom": -0.0099, "easy_plane_at_right_angles_to": "c", "direction_is_clear_of_the_k_point_error": false, "spin_magnetisation_T": 0.16, "orbital_moments_μB": {"spins along c": {"Nb": -0.011, "Mn": 0.037}, "spins along a": {"Nb": -0.001, "Mn": 0.016}}}, "ground_state": {"method": "r²SCAN", "program": "dft", "energy_above_hull_meV_per_atom": 58, "magnetic_order": "ferromagnetic"}, "notes_on_the_results": {"notes": ["Spin–orbit coupling is added to the collinear state by second variation. In r²SCAN the spin moments within atomic spheres are Mn 1.26 μB.", "The spins come out lying in the plane at right angles to c. Along c they cost 0.0099 meV per magnetic atom more, so K = −0.0197 MJ/m³, to within about 0.0209 from the k-points and how they are summed. K is too near its error, so which direction is easier isn't settled.", "In meV per magnetic atom, the energy along a less that along c is made of −0.0139 from spin–orbit coupling in second variation with smearing, +0.0030 from removing the smearing and +0.0011 from the dipolar fields between the atoms (without a sample's shape). Half the change in each element's spin–orbit energy is Nb +0.0088, Mn −0.0197, Si −0.0005. That splits what two elements cause together equally between them, and would add up to the first part if second order were exact.", "Orbital moments are means over a site's atoms, projected on orthogonalised (Löwdin) atomic orbitals, in second variation, and positive where parallel to the atom's spin.", "The anisotropy field 2|K|/M would be 0.300 T, but no field, magnetic hardness or energy product is given as a value, since K's sign isn't settled.", "The dipolar part is summed over the spin density of the run without spin–orbit coupling. It leaves out each atom's field on itself, taking an atom to be all the points that lie nearest to it. With touching spheres as the atoms, it would be +0.0006 meV per magnetic atom, in place of +0.0011.", "In its projected form, r²SCAN sees the spin density only along the direction that is being tested, so a tilt of the spins away from that direction has no exchange field.", "The finest k-mesh has 2,560 points. The directions' energies are summed on it by tetrahedra, which have no smearing but converge more slowly with the k-mesh. The density, the spin and orbital moments and the elements' shares have a Gaussian smearing of 0.1 eV. The PAW data and the cutoff, of 528 eV, are the defaults of the DFT code."]}, "run_times": {"this_property": ["r²SCAN single point (12 atoms, 320 k-points, spin-polarised): 26 s on 4 vCPUs (Intel Xeon).", "NumPy and SciPy, dipolar sum over the spin density: 9 s on 4 vCPUs (Intel Xeon).", "r²SCAN single point with force-theorem magnetic anisotropy, continued from the converged state (12 atoms, 320 k-points, 2,560-point k-mesh for the non-self-consistent bands, spin-polarised): 3.8 min on 4 vCPUs (Intel Xeon).", "Together these used 18 vCPU-minutes."]}}